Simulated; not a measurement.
{"formula": "ScSnO2F", "space_group": "P4mm", "property": "Mössbauer parameters", "of": {"nucleus": "119Sn"}, "method": {"name": "r²SCAN", "program": "dft", "known_error": "In our tests its isomer shifts missed 27 measured ones by 0.12 mm/s on average, and its splittings were typically a quarter off, and too large for tin(II)."}, "notes": ["The parameters are for atoms at rest. Velocities are for the γ ray of 23.87 keV. The splitting has the sign of eQVzz, for the excited level's tabulated quadrupole moment Q of −132 mb (Stone, IAEA, INDC(NDS)-0833, 2021).", "The isomer shift is against CaSnO₃ or SnO₂, from the density at the nucleus by a straight line that is fitted to the measured shifts of 27 sites. How well it ranks similar crystals hasn't been tested.", "Spin–orbit coupling is left out, which can move the gradients at and beside Sn. In our tests it moved some heavy elements' by next to nothing, and Bi's in Bi₂Se₃ by over half.", "The remaining notes are on the crystal's structure and ground state.", "The gap in r²SCAN is typically 20 to 30% too narrow, by our tests."], "structure": {"cell": {"a": 3.947, "c": 4.719}, "sites": [["Sc", "1a", 0, 0, 0], ["Sn", "1b", 0.5, 0.5, 0.3815], ["O", "2c", 0.5, 0, 0.1313], ["F", "1a", 0, 0, 0.5843]], "relaxed_in": "r²SCAN", "starting_structure": "a calculated one from the Open Quantum Materials Database"}, "values": {"sites": {"Sn": {"isomer_shift_mm_per_s": 3.39, "quadrupole_splitting_mm_per_s": 1.11, "Vzz_1e21_V_per_m2": -13.4, "asymmetry": 0, "Vzz_axis": "along c"}}}, "ground_state": {"method": "r²SCAN", "program": "dft", "energy_above_hull_meV_per_atom": 128, "magnetic_order": "none"}, "notes_on_the_results": {"notes": ["By Löwdin's projections, Sn's valence shell holds 1.72 s and 1.36 p electrons, of which the p orbital along the axis of Vzz holds 0.59 electrons, and the two across it 0.38 each on average. These counts move charge from anions to cations, so they compare only between sites with like neighbours, and to about 0.03 electron. In our tests such counts followed large changes of a gradient, but not always those of about 10%. In a few test crystals an s electron was worth about +3.6 mm/s of shift, and a p electron −0.4."]}, "run_times": {"this_property": ["r²SCAN single point with electric field gradients (5 atoms, 490 k-points): 9 s on 4 vCPUs (AMD EPYC).", "r²SCAN single point (5 atoms, 490 k-points): 7 s on 4 vCPUs (AMD EPYC).", "Together these used 64 vCPU-seconds."]}}